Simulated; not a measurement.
{"formula": "ScMgCu4", "space_group": "F-43m", "property": "electric field gradients and quadrupole couplings", "method": {"name": "r²SCAN", "program": "dft", "known_error": "In our tests on 74 crystals, 83 quadrupole couplings of various elements lay typically 10% from the measured ones, and within 25% four times in five, though small ones can be far off."}, "notes": ["The gradients are for atoms at rest. Vzz is the tensor's principal value of largest size. A coupling is the size of eQVzz/h, for the isotope's tabulated quadrupole moment Q (Stone, IAEA, INDC(NDS)-0833, 2021)."], "structure": {"cell": {"a": 7.002}, "sites": [["Sc", "4a", 0, 0, 0], ["Mg", "4c", 0.25, 0.25, 0.25], ["Cu", "16e", 0.6245, 0.6245, 0.6245]], "relaxed_in": "r²SCAN", "starting_structure": "a calculated one from the Open Quantum Materials Database"}, "values": {"sites": {"Sc": {"Vzz_1e21_V_per_m2": 0.0}, "Mg": {"Vzz_1e21_V_per_m2": 0.0}, "Cu": {"Vzz_1e21_V_per_m2": -4.87, "asymmetry": 0.0, "Vzz_axis": "along ⟨111⟩", "isotope": "63Cu", "quadrupole_coupling_size_MHz": 25.9, "highest_NQR_line_MHz": 13.0}}}, "ground_state": {"method": "r²SCAN", "program": "dft", "energy_above_hull_meV_per_atom": 0, "magnetic_order": "none"}, "notes_on_the_results": {"notes": ["Among the atoms of Cu, Vzz lies along 4 different directions.", "By Löwdin's projections, Cu's d orbitals hold 9.76 electrons, and dxy + dx²−y² − (dxz + dyz)/2 − dz² is −0.01, with z along the axis of Vzz. These counts move charge from anions to cations, so they compare only between sites with like neighbours, and to about 0.03 electron. A positive imbalance makes Vzz more positive, but uneven p orbitals, which aren't counted, often outweigh it."]}, "run_times": {"this_property": ["r²SCAN single point with electric field gradients, 2 runs (6 atoms): 14 s (13×13×13 k-mesh) and 27 s (17×17×17 k-mesh) on 4 vCPUs (AMD EPYC).", "r²SCAN single point (6 atoms, 1,024 k-points): 11 s on 4 vCPUs (AMD EPYC).", "Together these used 3.5 vCPU-minutes."]}}